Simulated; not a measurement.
{"formula": "NaI", "space_group": "Fm-3m", "property": "phonon spectrum", "method": {"name": "harmonic phonons by finite displacements in r²SCAN+rVV10", "program": "The DFT code for the forces and phonopy 4.13 for the interpolation, with our own scripts for the force constants and sums", "known_error": "In our tests of r²SCAN on insulators without moments, the highest optical frequency at Γ, without any longitudinal shift, was typically 1.3% from the measured one (91 crystals) and the entropy at 298 K 1.2% (62), with nine in ten within about 6 and 4%, but one soft polar mode was 30% too low."}, "notes": ["The force constants are from frozen waves at 11 distinct wavevectors, on a superlattice that is at least 22 Å across.", "The LO–TO splitting is from Born charges and ε∞ found by perturbation theory with r²SCAN.", "The optical frequencies at Γ are without the shift of the longitudinal modes.", "The sums over the modes are given whether or not the crystal survives to each temperature, and leave out anharmonicity and thermal expansion.", "An instability between the calculated wavevectors could be missed, as could a weak one to a uniform strain.", "The Debye temperature is that of a Debye spectrum with the same mean frequency, and can lie far from the usual one, which rests on the sound waves.", "The dispersion's lines are in the reciprocal axes of the conventional cell, and run from Γ up to the wave that doubles the primitive cell. A point with * is interpolated, which is least sure for the lowest branches, and can make a real mode imaginary. At ζ = 0 the longitudinal modes have their shift for that direction.", "The values leave out spin–orbit coupling.", "The remaining notes are on the crystal's structure and ground state.", "The gap of a halide in r²SCAN+rVV10 is typically 25 to 35% too narrow, by our tests.", "With spin–orbit coupling a gap in r²SCAN+rVV10 is usually too narrow, so it needn't be nearer the real one than the gap without."], "values": {"has_imaginary_modes": false, "highest_frequency_cm-1": 179, "optical_frequencies_at_gamma_cm-1": [126, 126, 126], "highest_longitudinal_frequency_at_gamma_cm-1": 179, "frequencies_at_zone_boundary_cm-1": {"X": [41, 41, 63, 131, 131, 137], "L": [56, 56, 82, 121, 121, 178]}, "dispersion_cm-1": {"(ζ, 0, 0)": {"ζ = 0": [0, 0, 0, 126, 126, 179], "ζ = 1/4*": [18, 18, 41, 127, 127, 173], "ζ = 1/2": [32, 32, 71, 129, 129, 150], "ζ = 3/4*": [39, 39, 73, 130, 130, 136], "ζ = 1": [41, 41, 63, 131, 131, 137]}, "(ζ, ζ, 0)": {"ζ = 0": [0, 0, 0, 126, 126, 179], "ζ = 1/4": [26, 36, 50, 123, 128, 174], "ζ = 1/2": [47, 57, 76, 120, 132, 159], "ζ = 3/4": [51, 59, 65, 126, 136, 140], "ζ = 1": [41, 41, 63, 131, 131, 137]}, "(ζ, ζ, ζ)": {"ζ = 0": [0, 0, 0, 126, 126, 179], "ζ = 1/8*": [21, 21, 31, 126, 126, 178], "ζ = 1/4*": [39, 39, 58, 124, 124, 177], "ζ = 3/8*": [52, 52, 76, 122, 122, 177], "ζ = 1/2": [56, 56, 82, 121, 121, 178]}}, "density_of_states": {"bin_width_cm-1": 10, "percent_of_modes": [0, 0, 1, 4, 10, 17, 9, 9, 0, 0, 0, 0, 25, 11, 4, 4, 4, 3]}, "mean_frequency_cm-1": 96, "mean_frequency_by_element_cm-1": {"Na": 130, "I": 63}, "debye_temperature_of_the_mean_frequency_K": 184, "widest_gap_cm-1": 38, "branch_groups": [{"branches": 3, "range_cm-1": [0, 82], "kinetic_energy_percent": {"I": 92}}, {"branches": 3, "range_cm-1": [120, 179], "kinetic_energy_percent": {"Na": 92}}], "zero_point_energy_meV_per_atom": 17.9, "vibrational_free_energy_meV_per_atom": {"50 K": 16, "100 K": 8, "200 K": -24, "298 K": -67, "600 K": -245, "1000 K": -541}, "vibrational_entropy_J_per_K_mol_atoms": {"50 K": 9.6, "100 K": 22.0, "200 K": 37.7, "298 K": 47.3, "600 K": 64.5, "1000 K": 77.2}, "isochoric_heat_capacity_J_per_K_mol_atoms": {"50 K": 14.1, "100 K": 20.9, "200 K": 23.8, "298 K": 24.4, "600 K": 24.8, "1000 K": 24.9}, "isochoric_specific_heat_at_298_K_J_per_g_K": 0.326, "mean_on_site_force_constant_N_per_m": {"Na": 24, "I": 34}, "rms_displacement_along_one_axis_at_298_K_Å": {"Na": 0.175, "I": 0.15}, "rms_displacement_along_one_axis_at_0_K_Å": {"Na": 0.079, "I": 0.049}}, "measured": ["The measured heat capacity is 26.13 J/(K·mol of atoms), at 300 K (quoted by Nath et al., arXiv:1603.06924, 2016).", "The measured standard entropy is 49.25 J/(K·mol of atoms), at 298 K (quoted by the CRC Handbook of Chemistry and Physics, 2000).", "The measured highest infrared-active phonon that isn't an LO mode is 115 cm⁻¹, at room temperature, by far-infrared transmission, on a film (Fuller, thesis, 1965).", "A measured heat capacity is at constant pressure, and so tends to lie above one at constant volume. It also includes any share of the spins and of the conduction electrons.", "A measured entropy includes any share of the spins and of the conduction electrons, and what expansion adds, which a value at a fixed volume leaves out.", "A measured frequency includes anharmonicity, which a harmonic one leaves out, and a mode that the measurement doesn't see can lie higher.", "Measured: Debye temperature 156.1 K (rock salt, from elastic constants).", "Measured: Debye temperature 167.5 K (NaCl structure, from elastic constants, near 0 K).", "Measured: Debye temperature 167 K (single crystal, from elastic constants, sound velocities measured down to 4.2 K).", "Measured: heat capacity 52.1 J/(mol K) (298 K).", "Measured: heat capacity 52.09 J/(mol K) (298 K).", "Measured: heat capacity 52.1 J/(mol K), or 26.1 J/(K·mol of atoms) (298 K).", "Measured: standard entropy 98.53 J/(mol K) (298 K).", "Measured: standard entropy 98.5 J/(mol K) (298 K).", "Measured: standard entropy 98.53 J/(mol K), or 49.27 J/(K·mol of atoms) (298 K).", "Measured: zone-centre LO phonon 181 cm⁻¹ (infrared reflectivity oscillator fit).", "Measured: zone-centre LO phonon 176 cm⁻¹ (NaCl type)."], "structure": {"cell": {"a": 6.396}, "sites": [["Na", "4a", 0, 0, 0], ["I", "4b", 0.5, 0.5, 0.5]], "relaxed_in": "r²SCAN+rVV10", "starting_structure": "a measured one from the Crystallography Open Database"}, "ground_state": {"method": "r²SCAN+rVV10", "program": "dft", "energy_above_hull_meV_per_atom": 0, "magnetic_order": "none"}, "notes_on_the_results": {"notes": ["The zone's boundary is listed only where a wave doubles the cell. The softest mode there has 84% of its kinetic energy on I and 16% on Na, and moves the atoms mostly across the wavevector."]}, "run_times": {"this_property": ["r²SCAN+rVV10 single point, 17 runs: from 5 s (2 atoms, 128 k-points) to 26 s (16 atoms, 16 k-points) on 4 vCPUs (AMD EPYC), summing to 4.3 min.", "r²SCAN DFPT permittivity and Born charges with their ground state (2 atoms, 5×5×5 k-mesh, further k-points of its own for the field's response): 8 s on 4 vCPUs (AMD EPYC).", "phonopy, phonon spectrum and thermal properties from given force constants (2 atoms): 1 s on 4 vCPUs (Intel Xeon).", "phonopy, phonon density of states from given force constants (2 atoms): 2 s on 4 vCPUs (Intel Xeon).", "phonopy, phonon dispersion from given force constants (2 atoms): 2 s on 4 vCPUs (Intel Xeon).", "Together these used 18 vCPU-minutes."]}}